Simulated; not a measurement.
{"formula": "CsRhTe2", "space_group": "R-3m", "property": "refractive index and optical absorption", "method": {"name": "r²SCAN+rVV10 by independent particles, moved to HSE06's gap, without excitons, local fields, phonons or spin–orbit coupling", "program": "dft", "known_error": "In our tests on 54 crystals with direct gaps over 1.2 eV, it missed the refractive index measured below the gap by 3% on average, while Abbe numbers were about a quarter too high, and absorption near the edge was often only half the measured."}, "notes": ["The onsets share the error of HSE06's gap. In our tests on 13 compounds of Ru, Rh or Os without moments, to which it gave under 2.3 eV, HSE06's gap was always wider than the measured one, by 0.35 eV on average.", "Coordinates of k are in the reciprocal axes of the conventional cell.", "The remaining notes are on the crystal's structure and ground state.", "Without spin–orbit coupling, a narrow gap in r²SCAN+rVV10 of a compound of Sb, Te, Hg or Tl can be too wide as well as too narrow.", "With spin–orbit coupling a gap in r²SCAN+rVV10 is usually too narrow, so it needn't be nearer the real one than the gap without."], "caution": "Some of these results are doubtful; see the notes after them.", "structure": {"cell": {"a": 4.137, "c": 24.6}, "sites": [["Cs", "3a", 0, 0, 0], ["Rh", "3b", 0, 0, 0.5], ["Te", "6c", 0, 0, 0.2182]], "relaxed_in": "r²SCAN+rVV10", "starting_structure": "a calculated one from the Alexandria database"}, "values": {"refractive_index_at_long_wavelengths": 3.53, "electronic_permittivity": 12.5, "refractive_index_at_589_nm": 3.85, "refractive_index_at_589_nm_by_polarisation": {"across c": 4.18, "along c": 3.35}, "birefringence_at_long_wavelengths": 0.779, "birefringence_at_589_nm": 0.823, "abbe_number": null, "onset_of_direct_absorption_at_1_per_μm_eV": 1.21, "onset_above_band_gap_eV": 0.04, "onset_of_direct_absorption_at_10_per_μm_eV": 1.61, "direct_absorption_at_589_nm_per_μm": 49, "efficiency_of_an_ideal_solar_cell_0.5_μm_thick_by_direct_absorption_percent": 31.5}, "ground_state": {"method": "r²SCAN+rVV10", "program": "dft", "energy_above_hull_meV_per_atom": 39, "magnetic_order": "none"}, "notes_on_the_results": {"notes": ["Every transition is moved up by 0.34 eV, which makes the least direct gap 1.21 eV, as in HSE06. The band gap in HSE06 is 1.16 eV, and without phonons nothing is absorbed between the two.", "The transition across r²SCAN+rVV10's least direct gap, at a point near k = (0.23, 0, 0.75), is allowed: its Kane energy 2|p|²/m is 1.57 eV, as a mean over polarisations (2.0 across c and 0.77 along c).", "The polarisations' onsets lie close together: their spread, from where one reaches 1 per μm to where all do, is 0.01 eV.", "Up to 8 eV, the mean ε₂, smoothed by 0.1 eV, has peaks of 18 at 2.0 eV, 6.4 at 4.8 eV and 10 at 5.8 eV.", "Light of 589 nm lies above the direct gap, so the index there is the real part of a complex one, which we haven't tested and which can change fast with the wavelength. The mean index doesn't rise from 656 nm to 486, where it is 4.86 and 3.42, so it has no Abbe number.", "Sunlight (AM1.5G) offers 41.8 mA/cm² above the band gap of 1.16 eV, of which a film 500 nm thick on a mirror, with no reflection at its front, absorbs 39.4. With only the radiative loss of a perfect absorber with that gap, a film's efficiency would be 31.5%.", "Spin–orbit coupling, which is left out, narrows the least direct gap by 0.09 eV, and may move the onsets by as much. A solar cell's efficiency could be far from this one."]}, "run_times": {"this_property": ["HSE06 single point with band energies (4 atoms, 196 k-points, bands at 5 k-points): 24 s on 16 vCPUs (Intel Xeon).", "r²SCAN+rVV10 single point with independent-particle optics (4 atoms, 196 k-points, 56 bands, k·p interpolation between the k-points): 16 s on 4 vCPUs (Intel Xeon).", "r²SCAN+rVV10 single point with independent-particle optics (4 atoms, 196 k-points, 1 k-point for the optics, 13 empty bands): 11 s on 4 vCPUs (Intel Xeon).", "Together these used 8.2 vCPU-minutes."]}}